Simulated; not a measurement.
{"formula": "CoSCl", "space_group": "Pmmn", "property": "effective masses", "method": {"name": "r²SCAN+rVV10 without spin–orbit coupling or phonons, as the bare bands' conductivity masses, averaged over each edge's carriers at 300 K", "program": "The DFT code and BoltzTraP2 26.3.1", "known_error": "We have no test on the edges of a gap that may lie between d levels, whose masses depend strongly on the functional."}, "notes": ["The layers lie in the ab plane.", "A carrier's mass is the harmonic mean over directions.", "The distance to the next band is the least at one k-point, among the states within 0.1 eV of the edge.", "Coordinates of k are in the reciprocal axes of the conventional cell."], "caution": "Some of these results are doubtful; see the notes after them.", "values": {"electron_mass_mₑ": 0.55, "electron_masses_by_direction_mₑ": {"along b": 0.2, "along a": 4.0, "along c": 4.4}, "electron_mass_within_layers_mₑ": 0.38, "electron_density_of_states_mass_mₑ": 1.4, "effective_density_of_conduction_states_at_300_K_per_cm3": 4.3e+19, "conduction_bottom_at": "zone-boundary point k = (0, 0, 0.5)", "distance_to_the_next_conduction_band_eV": 0.05, "hole_mass_mₑ": 0.28, "hole_masses_by_direction_mₑ": {"along b": 0.097, "along a": 4.7, "along c": 18}, "hole_mass_within_layers_mₑ": 0.19, "hole_density_of_states_mass_mₑ": 2.1, "effective_density_of_valence_states_at_300_K_per_cm3": 7.5e+19, "valence_top_at": "Γ", "distance_to_the_next_valence_band_eV": 0.17}, "structure": {"origin_choice": 2, "cell": {"a": 3.279, "b": 4.427, "c": 7.29}, "sites": [["Co", "2a", 0.25, 0.25, 0.1339], ["S", "2b", 0.25, 0.75, 0.0691], ["Cl", "2b", 0.25, 0.75, 0.6516]], "relaxed_in": "r²SCAN+rVV10", "starting_structure": "a calculated one, made by putting other elements into a structure from the Materials Project or the Crystallography Open Database and relaxing it with the learned potential PET-OMat"}, "ground_state": {"method": "r²SCAN+rVV10", "program": "dft", "energy_above_hull_meV_per_atom": 83, "magnetic_order": "none"}, "notes_on_the_results": {"notes": ["The gap of these bands, 0.18 eV, is well under HSE06's with spin–orbit coupling, 1.18, but HSE06 can overstate the gaps of such compounds, so either may be the nearer.", "The remaining notes are on the crystal's structure and ground state.", "Another structure of this formula, one from OQMD in space group C2/m, lies 11 meV per atom below the crystal.", "In r²SCAN+rVV10, a gap as narrow as this crystal's is often half the real one, or less."]}, "run_times": {"this_property": ["r²SCAN+rVV10 single point with band energies, 3 runs (6 atoms, 210 k-points): from 9 s (bands at 70 k-points) to 14 s (bands at 199 k-points) on 4 vCPUs (Intel Xeon), summing to 35 s.", "r²SCAN+rVV10 single point with band energies, 3 runs (6 atoms, 210 k-points): from 8 s (bands at 320 k-points) to 11 s (bands at 247 k-points) on 16 vCPUs (Intel Xeon), summing to 29 s.", "BoltzTraP2, band interpolation and Boltzmann transport (6 atoms, 4 bands, 588 irreducible k-points): 31 s on 4 vCPUs (AMD EPYC).", "Together these used 12 vCPU-minutes."]}}